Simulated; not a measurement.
{"step": "Al(C2H5)3* + TiCl4* → Al(C2H5)3Cl* + TiCl3*", "face": "γ-TiAl(110)", "about": "Part of a network of reactions for the thermal atomic layer deposition of TiAl on itself. The slab was cut from the crystal at rev-vdW-DF2's lattice (a = 2.808, c = 4.064 Å), and is 8.4 Å thick, with its lowest 57% of atoms held and Al outermost. Its indices are those of the usual four-atom cell, whose a is √2 times that one. In rev-vdW-DF2 it had the lowest surface energy, by only 1 to 3%, of 8 endings of 5 low-index faces that aren't polar, each in its smallest cell, at chemical potentials midway between those of the film's equilibria with its two neighbouring solids. In rev-vdW-DF2's tests of this slab with Cl, CO and an adatom, a finer k-mesh than the energies' moved an energy of adsorption by up to 0.02 eV (1.3%), a wider cell (where the site was the same) by 0.02 eV (1.4%), and more held layers by 0.09 eV (6.0%), where the percentages are of those energies' mean size. The film is taken to be this form of the crystal, though it may grow in another, or be amorphous. The clean slab has no moment in rev-vdW-DF2, but r²SCAN+rVV10 has a magnetic state that is 5 meV an atom lower, which isn't used.", "method": "Plane-wave PAW DFT in our DFT code. rev-vdW-DF2 made the structures and vibrations, from starts that learned potentials proposed, and r²SCAN+rVV10, optB88-vdW and RPBE are single points on those structures. optB88-vdW is close kin to rev-vdW-DF2, so their agreement shows little, and RPBE has no dispersion, so it binds large fragments too weakly. A star marks what is adsorbed. Each fragment is alone in its cell on a clean face, where a film that grows is crowded and rough. Energies are electronic, with no zero-point energy unless they say so. The slab is Al64Ti48, with its lowest 64 atoms held, in a cell of 1.83 nm² by 30 Å, with a dipole correction. Its k-mesh is 2×2 shifted for structures and 2×2 shifted for energies, which are extrapolated from a Gaussian smearing of 0.2 eV. Each energy had a search for lower electronic states. rev-vdW-DF2's also tested for a magnet, and the other methods have spin only where it found one. Wavenumbers are with the slab held still, so by the reduced mass the stretch of a bond to one of its atoms is too low, by up to about half where that atom is much the lighter. Reactants and products are each at their lowest found, and apart, from runs that aren't among those timed here. For a metal complex that any cycle doses, a whole silane, H2, O2, O3 and N2O, that is only among the forms in which it lands from the gas. Atoms count as bonded within 1.22 times the sum of their covalent radii plus 0.1 Å, and hollows of different stacking aren't told apart.", "search": "The learned potential PET-MAD began 18 scans and 40 guesses with the bonds half made, and refined the lowest, which it also tried at 24 other places. Another learned potential climbed from 32 copies of the lowest tops. DFT tried 2 of the lowest paths, and a lower one may exist. Moves between sites and conformers are taken to be faster than the step. One calculator jumped between all these structures, which is the likely cause of any warning on its trajectory's energy.", "known_errors": ["Against 15 barriers of small molecules on Ru, Rh, Ir and NiAl, derived from measurements (three are those of functionals that match molecular beams, one of them RPBE), the mean absolute error was 0.41 eV (46% of the mean size) in rev-vdW-DF2, 0.50 (55%) in r²SCAN+rVV10, 0.35 (39%) in optB88-vdW and 0.16 (18%) in RPBE. On average rev-vdW-DF2 put the 7 from the gas 0.56 eV (77%) too low, the 5 splittings on the surface 0.29 eV (31%) too low and the 3 recombinations 0.28 eV (22%) too high. In rev-vdW-DF2, 29 differences between them of over 0.2 eV (0.87 on average) were 58% off, and 86% had the right sign. So rev-vdW-DF2 missed our pass mark (0.2 eV and 25%, with differences under 50% off and 85% right in sign). RPBE met it. Trends between faces are barely tested. No measured case had a halogen, a precursor or a large ligand, or was on Mo or a silicide.", "In all 26 whole reactions that were checked against tabulated enthalpies (of metal halides, carbonyls and RuO₄), all four methods put the way from the gaseous precursor to the film too far uphill, by a mean 1.6 to 1.9 eV a molecule (47% to 57% of the mean size). Their spread doesn't show this error, and how it's shared among the steps is unknown.", "A random 162 steps were searched again on PET-MAD alone, about three times as hard and from another seed. In rev-vdW-DF2 its top was over 0.1 eV lower (about 14% of a typical barrier) in 24, and that much higher in 11. Only 10 of the lower ones were converged saddles that lead to the products, and those were at most 0.5 eV lower.", "As a test of the program alone, VASP made r²SCAN+rVV10 single points on the same structures for 1099 steps of smaller fragments without spin. Its barriers differed from our DFT code's by a mean 0.004 eV (0.6% of their mean size), and by at most 0.03."], "outcome": "The top is a saddle that was converged on DFT's forces, with a negative curvature along its mode. DFT relaxations from its two sides gave the structures before and after it. Those could stop at 0.05 eV/Å, so either may be a shelf and no true minimum.", "top_above_the_reactants_eV": {"rev-vdW-DF2": 1.08, "r²SCAN+rVV10": 1.27, "optB88-vdW": 0.98, "RPBE": 0.94, "range": "0.33 eV, 31% of their mean size (0.29 eV without RPBE)"}, "reaction_energy_eV": {"rev-vdW-DF2": 0.49, "r²SCAN+rVV10": 0.69, "optB88-vdW": 0.35, "RPBE": -0.02, "range": "0.71 eV, 183% of their mean size (0.34 eV without RPBE)", "signs": "too near zero to tell"}, "rates": {"about": "By transition-state theory, at kT/h over the highest in free energy of the top and the two sides, with no tunnelling, diffusion or count of equivalent paths. Where two fragments meet, a constant is per site, and is to be multiplied by both coverages. The adsorbate's atoms vibrate harmonically on a rigid slab, with imaginary modes and those under 50 cm⁻¹ raised to that, which understates the entropy of what is loosely bound.", "°C": [200, 300, 400], "forward": {"rev-vdW-DF2_zero_point_change_to_the_top_eV": 0.01, "rev-vdW-DF2_prefactor_over_the_top_at_300_°C_per_s": "4.7e+13", "log10_rate_constant_per_s": {"rev-vdW-DF2": [2.1, 4.1, 5.5], "r²SCAN+rVV10": [-0.1, 2.4, 4.1], "optB88-vdW": [3.1, 5.0, 6.3], "RPBE": [3.5, 5.3, 6.6], "range": [3.6, 2.9, 2.5], "range_without_RPBE": [3.2, 2.6, 2.2]}}, "backward": {"rev-vdW-DF2_zero_point_change_to_the_top_eV": 0.03, "rev-vdW-DF2_prefactor_over_the_top_at_300_°C_per_s": "8.2e+11", "log10_rate_constant_per_s": {"rev-vdW-DF2": [5.4, 6.5, 7.3], "r²SCAN+rVV10": [5.4, 6.5, 7.3], "optB88-vdW": [4.9, 6.1, 7.0], "RPBE": [1.4, 3.2, 4.5], "range": [4.0, 3.3, 2.8], "range_without_RPBE": [0.5, 0.4, 0.3]}}}, "in_rev-vdW-DF2": {"apart": {"Al(C2H5)3*": "Al to 2 Al and 1 Ti; C to 1 Al (×2)", "TiCl4*": "Ti to 4 Al and 1 Ti; Cl to 1 Al (×4)", "Al(C2H5)3Cl*": "C to 1 Al; Cl to 1 Al", "TiCl3*": "Ti to 4 Al and 1 Ti; Cl to 1 Al (×3)"}, "along_the_path": {"before": {"eV_against_the_top_on_the_structures_mesh": -0.86, "parting_Ti23–Cl27_Å": 2.39, "forming_Al1–Cl27_Å": 3.57, "bonded": "Al to 1 Al; C to 1 Al; Ti to 4 Al and 1 Ti; Cl to 1 Al (×4)"}, "top": {"eV_against_the_top_on_the_structures_mesh": 0.0, "parting_Ti23–Cl27_Å": 3.93, "forming_Al1–Cl27_Å": 2.8, "bonded": "Al to 1 Al; C to 1 Al; Ti to 4 Al and 1 Ti; Cl to 1 Al (×3); Cl to 2 Al"}, "after": {"eV_against_the_top_on_the_structures_mesh": -0.32, "parting_Ti23–Cl27_Å": 5.27, "forming_Al1–Cl27_Å": 2.38, "bonded": "C to 1 Al; H to 1 Al; Ti to 4 Al and 1 Ti; Cl to 1 Al (×4)"}}, "at_the_top": {"bonds_to_the_slab_Å": {"Al1–Al(s)": [3.05], "C9–Al(s)": [2.35], "Ti23–Ti(s)": [2.67], "Ti23–Al(s)": [2.83, 2.89, 2.93, 3.06], "Cl24–Al(s)": [2.4], "Cl25–Al(s)": [2.5], "Cl26–Al(s)": [2.43], "Cl27–Al(s)": [2.39, 2.68]}, "own_bonds_Å": {"Al1–C2": 1.99, "C2–C5": 1.53, "Al1–C9": 2.09, "C9–C12": 1.55, "Al1–C16": 1.99, "C16–C19": 1.54, "Ti23–Cl24": 2.4, "Ti23–Cl25": 2.34, "Ti23–Cl26": 2.38, "Al1–Cl27": 2.8}, "bader_charge_e": -2.05, "bader_charges_e": {"Al1": 2.19, "C2": -0.68, "C5": 0.03, "C9": -0.84, "C12": 0.0, "C16": -0.65, "C19": 0.04, "Ti23": 1.16, "Cl24": -0.75, "Cl25": -0.72, "Cl26": -0.75, "Cl27": -0.86}, "work_function_eV": {"clean": 4.27, "with_it": 4.37}, "d_band_centre_of_the_bonded_atoms_when_clean_eV": 1.13, "largest_move_of_a_slab_atom_Å": 0.2, "wavenumbers_cm-1": "56i 8i 37 47 54 61 65 68 77 82 94 101 117 121 124 126 133 150 154 158 166 180 184 201 225 245 255 268 285 293 296 306 345 428 516 549 573 616 632 896 903 922 922 943 948 968 984 995 1164 1182 1184 1217 1223 1253 1351 1361 1363 1370 1392 1396 1419 1439 1445 1451 1456 1461 2817 2884 2895 2902 2902 2916 2920 2932 2945 2948 2963 2973 2984 2989 3019", "structure_Å": "Al1 0.00 0.00 2.93; C2 -1.53 1.25 3.19; H3 -2.09 0.76 4.01; H4 -2.21 1.14 2.32; C5 -1.35 2.74 3.50; H6 -2.33 3.25 3.60; H7 -0.79 3.27 2.72; H8 -0.81 2.90 4.45; C9 1.89 0.74 2.43; H10 2.48 1.26 1.64; H11 2.50 -0.14 2.69; C12 1.85 1.77 3.58; H13 2.86 1.91 4.01; H14 1.21 1.48 4.43; H15 1.49 2.75 3.22; C16 0.50 -1.49 4.14; H17 0.81 -2.33 3.50; H18 -0.43 -1.83 4.63; C19 1.57 -1.24 5.21; H20 2.53 -0.93 4.78; H21 1.78 -2.15 5.80; H22 1.27 -0.46 5.93; Ti23 -5.84 -1.94 1.49; Cl24 -8.03 -2.22 2.41; Cl25 -5.10 -3.95 2.42; Cl26 -5.50 0.20 2.49; Cl27 -1.96 -1.82 2.10; Al(s) 1.22 0.53 0.18; Ti(s) -5.74 -1.93 -1.18; Al(s) -3.36 -1.00 -0.04; Al(s) -8.13 -2.82 0.09; Al(s) -5.59 0.64 0.11; Al(s) -5.79 -4.46 0.07; Al(s) -1.10 -2.72 0.07"}}, "notes": ["Whatever has over nine atoms other than H is in a wider cell than the rest. Each energy is taken against its own cell's clean slab."], "doubts": ["Some of these results are doubtful; see the notes after them."], "notes_on_the_results": {"doubts": ["TiCl3* has a moment, but r²SCAN+rVV10 would make the whole slab a magnet. So that method ran without spin, and its energy includes rev-vdW-DF2's change with spin, of -0.01 eV.", "TiCl3* has a moment in RPBE that differs from rev-vdW-DF2's by over 2 μB, so that energy may include the slab's own magnetism."]}, "run_times": ["a search for a fragment's poses with the learned potential PET-MAD (134 atoms): 4,304 s on 16 vCPUs (Intel Xeon).", "a search for a step's saddles with the learned potential PET-MAD (139 atoms): 3,102 s on 16 vCPUs (AMD EPYC).", "rev-vdW-DF2 search for a saddle and its ends in our DFT code, with the learned potential PET-MAD choosing the steps, 2 runs (139 atoms): 2,228 to 3,196 s each on 16 vCPUs (AMD EPYC, Intel Xeon).", "rev-vdW-DF2 relaxation of a slab in our DFT code (112 atoms): 58 s on 16 vCPUs (AMD EPYC).", "rev-vdW-DF2 single point on a slab in our DFT code, with a search for lower electronic states, 3 runs (112 to 139 atoms): 33 to 1,234 s each on 16 vCPUs (AMD EPYC).", "r²SCAN+rVV10 single point on a slab in our DFT code, with a search for lower electronic states, 2 runs (112 to 139 atoms): 129 to 476 s each on 16 vCPUs (AMD EPYC, Intel Xeon).", "optB88-vdW single point on a slab in our DFT code, with a search for lower electronic states, 2 runs (112 to 139 atoms): 51 to 210 s each on 16 vCPUs (AMD EPYC, Intel Xeon).", "RPBE single point on a slab in our DFT code, with a search for lower electronic states, 2 runs (112 to 139 atoms): 49 to 94 s each on 16 vCPUs (AMD EPYC, Intel Xeon).", "searches for saddles and their ends with a learned potential, and not DFT (139 atoms): 55 s on one shared H100.", "rev-vdW-DF2 force constants of an adsorbate by finite differences in our DFT code, 5 runs (139 atoms): 893 to 2,743 s each on 16 vCPUs (AMD EPYC)."]}